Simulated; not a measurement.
{"series": "H that takes the H off one passivated site (at H106, a dangling bond on Si, backed by two Si and one Ge (a centre of the Pb family)) in a stack of SiO₂ on strained Si₀.₇₅Ge₀.₂₅(001), by that H", "what_changes": "that H", "about": "These values are gathered from the members' own records, and the series may have further members that aren't given here. A pair of members is compared in the methods that have both. The methods disagree on it if two put it in opposite orders, each by more than any stated margin, and it's otherwise too close to tell if one is within that margin. Signs are counted likewise. A percentage is null where the mean size is within the margin. Agreement between methods doesn't show that they're right.", "quantities": [{"quantity": "the barrier from the start, in eV", "methods_and_checks": ["Plane-wave PAW DFT, with waves that fade out about a cutoff of 510 eV and end at 561, the one k-point (¼, ¼, ¼) and 0.01 eV of Gaussian smearing. A learned potential proposed each route, and r²SCAN and HSE06 each relaxed its ends and its elastic band, unless a member's note says otherwise. The other hybrids are single points on HSE06's path, and the other functionals on r²SCAN's. Each member has its own lowest route, so the partner atoms can differ, as well as what the series changes. A route has a start and an end. Each is this route's own local minimum, with the reactants or the products side by side, and their lowest form can lie well under it. A site alone was relaxed once from the clean stack's structure, with no search for lower forms. Against 10 measured activation energies of H₂'s reaction with dangling bonds and of the H's loss, with zero-point terms, HSE06 was 0.35 eV off on average (16% of their size). That missed our marks, but beat predicting no change between like cases. The others' mean misses were: HISS 0.36 eV (17%), r²SCAN 0.39 eV (18%). At the Si and Ge of a channel, its barriers counted from H₂ in the gas were on average 0.33 eV too low (21%), and its energies to free an H atom 0.48 eV too high (18%). Some of the measured barriers count from H₂ dissolved in the oxide, which could move that first error by 0.1 eV (6%) either way. Those are all in Si, SiGe, SiC or SiO₂, and no other material's, passivant's or step's energy was checked. On SiO₂ on strained Si₀.₇₅Ge₀.₂₅(001): The disorder of so small a cell leaves a built-in field of about 0.5 V/nm in the film, in HSE06, which shifts its levels with depth. The alloy's order has two planes of pure Si and two of half Ge in turn, which a trend with depth will follow. The three planes beside interface 2 have no Ge."], "members": [{"member": "H in a bond of the channel, with the charge +1", "note": "The step is Si–H + H in a bond of the channel → bare Si + H₂, in a cell of charge +1. In r²SCAN another route's start, with the reactants placed otherwise, lies 0.32 eV under this one's, so the barrier from there is that much higher.", "HSE06": 0.9, "HISS": 1.03, "r²SCAN": 0.9}, {"member": "H in a bond of the channel, with the charge −1", "note": "The step is Si–H + H in a bond of the channel → bare Si + H₂, in a cell of charge −1. In HSE06 and r²SCAN H210 starts on Si90 alone, and not midway in a bond. In r²SCAN another route's end, with the products placed otherwise, lies 0.06 eV under this one's, so the barrier from there is that much higher.", "HSE06": 0.93, "HISS": 1.12, "r²SCAN": 0.82}, {"member": "a proton on an anion", "note": "The step is Si–H + H on an anion → bare Si + H₂, in a cell of charge +1. In HSE06 the program warned that an end may lie above its minimum, which would make the barrier from it too low. In r²SCAN another route's start, with the reactants placed otherwise, lies 0.22 eV under this one's, so the barrier from there is that much higher.", "HSE06": 0.65, "HISS": 0.75, "r²SCAN": 0.54}], "agreement": {"margin": 0.05, "all methods": {"on_each_member's_sign": {"agree": 3, "disagree": 0}, "on_each_pair's_order": {"agree": 2, "disagree": 1}}, "HISS against HSE06": {"on_each_member's_sign": {"agree": 3, "disagree": 0}, "on_each_pair's_order": {"agree": 2, "disagree": 0, "too_close_to_tell": 1}, "mean_difference": 0.14, "mean_absolute_difference_as_percent_of_the_mean_size": 16.9, "mean_absolute_difference_in_changes_between_members_as_percent_of_their_mean_size": 32.1}, "r²SCAN against HSE06": {"on_each_member's_sign": {"agree": 3, "disagree": 0}, "on_each_pair's_order": {"agree": 2, "disagree": 0, "too_close_to_tell": 1}, "mean_difference": -0.0733, "mean_absolute_difference_as_percent_of_the_mean_size": 8.9, "mean_absolute_difference_in_changes_between_members_as_percent_of_their_mean_size": 39.3}}}, {"quantity": "the reverse barrier, in eV", "methods_and_checks": ["Plane-wave PAW DFT, with waves that fade out about a cutoff of 510 eV and end at 561, the one k-point (¼, ¼, ¼) and 0.01 eV of Gaussian smearing. A learned potential proposed each route, and r²SCAN and HSE06 each relaxed its ends and its elastic band, unless a member's note says otherwise. The other hybrids are single points on HSE06's path, and the other functionals on r²SCAN's. Each member has its own lowest route, so the partner atoms can differ, as well as what the series changes. A route has a start and an end. Each is this route's own local minimum, with the reactants or the products side by side, and their lowest form can lie well under it. A site alone was relaxed once from the clean stack's structure, with no search for lower forms. Against 10 measured activation energies of H₂'s reaction with dangling bonds and of the H's loss, with zero-point terms, HSE06 was 0.35 eV off on average (16% of their size). That missed our marks, but beat predicting no change between like cases. The others' mean misses were: HISS 0.36 eV (17%), r²SCAN 0.39 eV (18%). At the Si and Ge of a channel, its barriers counted from H₂ in the gas were on average 0.33 eV too low (21%), and its energies to free an H atom 0.48 eV too high (18%). Some of the measured barriers count from H₂ dissolved in the oxide, which could move that first error by 0.1 eV (6%) either way. Those are all in Si, SiGe, SiC or SiO₂, and no other material's, passivant's or step's energy was checked. On SiO₂ on strained Si₀.₇₅Ge₀.₂₅(001): The disorder of so small a cell leaves a built-in field of about 0.5 V/nm in the film, in HSE06, which shifts its levels with depth. The alloy's order has two planes of pure Si and two of half Ge in turn, which a trend with depth will follow. The three planes beside interface 2 have no Ge."], "members": [{"member": "H in a bond of the channel, with the charge +1", "note": "The step is Si–H + H in a bond of the channel → bare Si + H₂, in a cell of charge +1. In r²SCAN another route's start, with the reactants placed otherwise, lies 0.32 eV under this one's, so the barrier from there is that much higher.", "HSE06": 0.61, "HISS": 0.62, "r²SCAN": 0.78}, {"member": "H in a bond of the channel, with the charge −1", "note": "The step is Si–H + H in a bond of the channel → bare Si + H₂, in a cell of charge −1. In HSE06 and r²SCAN H210 starts on Si90 alone, and not midway in a bond. In r²SCAN another route's end, with the products placed otherwise, lies 0.06 eV under this one's, so the barrier from there is that much higher.", "HSE06": 0.76, "HISS": 0.87, "r²SCAN": 0.71}, {"member": "a proton on an anion", "note": "The step is Si–H + H on an anion → bare Si + H₂, in a cell of charge +1. In HSE06 the program warned that an end may lie above its minimum, which would make the barrier from it too low. In r²SCAN another route's start, with the reactants placed otherwise, lies 0.22 eV under this one's, so the barrier from there is that much higher.", "HSE06": 0.14, "HISS": 0.12, "r²SCAN": 0.34}], "agreement": {"margin": 0.05, "all methods": {"on_each_member's_sign": {"agree": 3, "disagree": 0}, "on_each_pair's_order": {"agree": 2, "disagree": 1}}, "HISS against HSE06": {"on_each_member's_sign": {"agree": 3, "disagree": 0}, "on_each_pair's_order": {"agree": 3, "disagree": 0}, "mean_difference": 0.0333, "mean_absolute_difference_as_percent_of_the_mean_size": 9.3, "mean_absolute_difference_in_changes_between_members_as_percent_of_their_mean_size": 21.0}, "r²SCAN against HSE06": {"on_each_member's_sign": {"agree": 3, "disagree": 0}, "on_each_pair's_order": {"agree": 2, "disagree": 1}, "mean_difference": 0.107, "mean_absolute_difference_as_percent_of_the_mean_size": 27.8, "mean_absolute_difference_in_changes_between_members_as_percent_of_their_mean_size": 40.3}}}, {"quantity": "the reaction energy, in eV", "methods_and_checks": ["Plane-wave PAW DFT, with waves that fade out about a cutoff of 510 eV and end at 561, the one k-point (¼, ¼, ¼) and 0.01 eV of Gaussian smearing. A learned potential proposed each route, and r²SCAN and HSE06 each relaxed its ends and its elastic band, unless a member's note says otherwise. The other hybrids are single points on HSE06's path, and the other functionals on r²SCAN's. Each member has its own lowest route, so the partner atoms can differ, as well as what the series changes. A route has a start and an end. Each is this route's own local minimum, with the reactants or the products side by side, and their lowest form can lie well under it. A site alone was relaxed once from the clean stack's structure, with no search for lower forms. Against 10 measured activation energies of H₂'s reaction with dangling bonds and of the H's loss, with zero-point terms, HSE06 was 0.35 eV off on average (16% of their size). That missed our marks, but beat predicting no change between like cases. The others' mean misses were: HISS 0.36 eV (17%), r²SCAN 0.39 eV (18%). At the Si and Ge of a channel, its barriers counted from H₂ in the gas were on average 0.33 eV too low (21%), and its energies to free an H atom 0.48 eV too high (18%). Some of the measured barriers count from H₂ dissolved in the oxide, which could move that first error by 0.1 eV (6%) either way. Those are all in Si, SiGe, SiC or SiO₂, and no other material's, passivant's or step's energy was checked. On SiO₂ on strained Si₀.₇₅Ge₀.₂₅(001): The disorder of so small a cell leaves a built-in field of about 0.5 V/nm in the film, in HSE06, which shifts its levels with depth. The alloy's order has two planes of pure Si and two of half Ge in turn, which a trend with depth will follow. The three planes beside interface 2 have no Ge."], "members": [{"member": "H in a bond of the channel, with the charge +1", "note": "The step is Si–H + H in a bond of the channel → bare Si + H₂, in a cell of charge +1. In r²SCAN another route's start, with the reactants placed otherwise, lies 0.32 eV under this one's, so the barrier from there is that much higher.", "HSE06": 0.29, "HISS": 0.41, "r²SCAN": 0.12}, {"member": "H in a bond of the channel, with the charge −1", "note": "The step is Si–H + H in a bond of the channel → bare Si + H₂, in a cell of charge −1. In HSE06 and r²SCAN H210 starts on Si90 alone, and not midway in a bond. In r²SCAN another route's end, with the products placed otherwise, lies 0.06 eV under this one's, so the barrier from there is that much higher.", "HSE06": 0.17, "HISS": 0.24, "r²SCAN": 0.11}, {"member": "a proton on an anion", "note": "The step is Si–H + H on an anion → bare Si + H₂, in a cell of charge +1. In HSE06 the program warned that an end may lie above its minimum, which would make the barrier from it too low. In r²SCAN another route's start, with the reactants placed otherwise, lies 0.22 eV under this one's, so the barrier from there is that much higher.", "HSE06": 0.51, "HISS": 0.64, "r²SCAN": 0.2}], "agreement": {"margin": 0.05, "all methods": {"on_each_member's_sign": {"agree": 3, "disagree": 0}, "on_each_pair's_order": {"agree": 2, "disagree": 0, "too_close_to_tell": 1}}, "HISS against HSE06": {"on_each_member's_sign": {"agree": 3, "disagree": 0}, "on_each_pair's_order": {"agree": 3, "disagree": 0}, "mean_difference": 0.107, "mean_absolute_difference_as_percent_of_the_mean_size": 33.0, "mean_absolute_difference_in_changes_between_members_as_percent_of_their_mean_size": 17.6}, "r²SCAN against HSE06": {"on_each_member's_sign": {"agree": 3, "disagree": 0}, "on_each_pair's_order": {"agree": 2, "disagree": 0, "too_close_to_tell": 1}, "mean_difference": -0.18, "mean_absolute_difference_as_percent_of_the_mean_size": 55.7, "mean_absolute_difference_in_changes_between_members_as_percent_of_their_mean_size": 73.5}}}]}